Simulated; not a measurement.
{"formula": "AlSbI6", "space_group": "C2/m", "property": "Mössbauer parameters", "of": {"nucleus": "121Sb"}, "method": {"name": "r²SCAN+rVV10", "program": "dft", "known_error": "In our tests its isomer shifts missed 16 measured ones by 0.5 mm/s on average, and its quadrupole couplings missed 83 measured ones of various elements, three of them Sb's, by 10% in the median."}, "notes": ["The parameters are for atoms at rest. Velocities are for the γ ray of 37.13 keV. The coupling is eQVzz, for the ground level's tabulated quadrupole moment Q of −543 mb (Stone, IAEA, INDC(NDS)-0833, 2021).", "The isomer shift is against InSb, from the density at the nucleus by a straight line that is fitted to the measured shifts of 16 sites. In our tests that line put InSb itself at +0.47 mm/s, and not at zero. How well it ranks similar crystals hasn't been tested.", "Spin–orbit coupling is left out, which can move the gradients at and beside Sb and I. In our tests it moved some heavy elements' by next to nothing, and Bi's in Bi₂Se₃ by over half.", "The remaining notes are on the crystal's structure and ground state.", "In a crystal of molecules, the gap in r²SCAN+rVV10 was typically 35 to 45% narrower than by G₀W₀ in our tests.", "With spin–orbit coupling a gap in r²SCAN+rVV10 is usually too narrow, so it needn't be nearer the real one than the gap without."], "values": {"sites": {"Sb": {"isomer_shift_mm_per_s": -6.76, "quadrupole_coupling_mm_per_s": -9.19, "Vzz_1e21_V_per_m2": 21.0, "asymmetry": 0.68, "Vzz_axis": "at 90° to its shortest bond (to I)"}}}, "structure": {"cell": {"a": 15.704, "b": 13.087, "c": 7.286, "beta": 115.61}, "sites": [["Al", "4i", 0.2034, 0, 0.369], ["Sb", "4g", 0, 0.199, 0], ["I", "4i", 0.1473, 0, 0.9805], ["I", "4i", 0.378, 0, 0.5551], ["I", "8j", 0.1165, 0.3339, 0.9314], ["I", "8j", 0.1307, 0.1593, 0.4605]], "relaxed_in": "r²SCAN+rVV10", "starting_structure": "a measured one from the Crystallography Open Database"}, "ground_state": {"method": "r²SCAN+rVV10", "program": "dft", "energy_above_hull_meV_per_atom": 5, "magnetic_order": "none"}, "notes_on_the_results": {"notes": ["By Löwdin's projections, Sb's valence shell holds 1.93 s and 2.49 p electrons, of which the p orbital along the axis of Vzz holds 0.77 electrons, and the two across it 0.86 each on average. These counts move charge from anions to cations, so they compare only between sites with like neighbours, and to about 0.03 electron. In our tests an imbalance of under 0.2 electron followed the gradient poorly. In a few test crystals an s electron was worth about −19 mm/s of shift, and a p electron +1."]}, "run_times": {"this_property": ["r²SCAN+rVV10 single point with electric field gradients (16 atoms, 75 k-points): 19 s on 16 vCPUs (AMD EPYC).", "r²SCAN+rVV10 single point (16 atoms, 75 k-points): 41 s on 16 vCPUs (Intel Xeon).", "Together these used 16 vCPU-minutes."]}}